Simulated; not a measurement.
{"formula": "Hf2ZrSn", "space_group": "Cmcm", "property": "orbital make-up of the electronic states", "method": {"name": "r²SCAN, with Löwdin's projections of the states", "program": "our DFT code", "known_error": "In our tests on 61 crystals, our DFT code and VASP agreed within 0.05 eV on a centre and 1 point on a share nine times in ten, but another choice of orbitals often changes a share by 10 to 60% of itself, and typically moves a centre by 0.1 eV, or by 0.3 for an early metal's d and 0.7 for a metal's p."}, "notes": ["Our DFT code projects the states on free atoms' orbitals, made orthogonal by Löwdin's method, and our own script averages over energy, so counts and shares are approximate.", "A shell's centre is the mean energy of the middle 80% of its filled states, over all its element's atoms, and its marks are the means around their 10% and 90% points. Its count includes its share of the bonds, so a formally empty shell has one too.", "Energies are from the Fermi level, and states are counted down to −17 eV. A shell may have gaps between its marks, so its centre is a mean and needn't be a level. Weight in a distant band can pull a mark far out, and the centre too.", "Densities of states are of both spins, and are converged to about 5%, except beside narrow peaks and in dips. Those at the Fermi level are averaged over about 0.1 eV, so beside a steep edge they take in its tail.", "The rest of the states lies in shells that aren't named, such as most elements' outer s, or in no orbital, as between the atoms. Most metals' empty p shells aren't projected on, so their neighbours' counts and shares take in part of that weight.", "These states are calculated without spin–orbit coupling, which would split Hf 5d and Sn 5p."], "values": {"filled_shells": {"Hf 5d": {"electrons_per_atom": 3.1, "centre_eV": -1.63, "lower_mark_eV": -3.7, "upper_mark_eV": -0.4}, "Zr 4d": {"electrons_per_atom": 3.0, "centre_eV": -1.53, "lower_mark_eV": -4.7, "upper_mark_eV": -0.3}, "Sn 5s": {"electrons_per_atom": 1.3, "centre_eV": -7.86, "lower_mark_eV": -8.7, "upper_mark_eV": -5.3}, "Sn 5p": {"electrons_per_atom": 3.1, "centre_eV": -2.54, "lower_mark_eV": -4.3, "upper_mark_eV": -1.1}}, "states_at_the_fermi_level_per_eV_per_atom": 0.5, "mean_states_per_eV_per_atom_in_ranges_from_the_fermi_level": {"−1.5 to 0 eV": 0.93, "−0.3 to 0 eV": 0.56, "0 to 0.3 eV": 0.42, "0 to 1.5 eV": 0.75}, "shares_at_the_fermi_level_percent": {"Hf 5d": 52, "Zr 4d": 37, "Sn 5p": 4, "the rest": 7}, "states_at_the_fermi_level_per_eV_per_atom_of_its_element": {"Hf 5d": 0.51, "Zr 4d": 0.74, "Sn 5s": 0.006, "Sn 5p": 0.074}}, "structure": {"cell": {"a": 4.213, "b": 20.634, "c": 4.2}, "sites": [["Hf", "4c", 0, 0.0535, 0.25], ["Hf", "4c", 0, 0.4445, 0.25], ["Zr", "4c", 0, 0.6937, 0.25], ["Sn", "4c", 0, 0.836, 0.25]], "relaxed_in": "r²SCAN", "starting_structure": "a calculated one from the Alexandria database"}, "ground_state": {"method": "r²SCAN", "program": "our DFT code", "energy_above_hull_meV_per_atom": 8, "magnetic_order": "none"}, "notes_on_the_results": {"notes": ["Within 1.5 eV of the Fermi level the density of states, per eV and atom and averaged over about 0.1 eV, is highest (1.16) at −0.50 eV. It stays above half of that from −2.48 to −0.23 eV, which reaches beyond those 1.5 eV. Within 1.5 eV of the Fermi level it is lowest (0.41) at +0.15 eV."]}, "run_times": {"this_property": ["Our DFT code, r²SCAN single point with density of states (8 atoms, 9×9×9 k-mesh, 16×16×16 k-mesh for the density of states): 59 s on 16 vCPUs (AMD EPYC)."]}}